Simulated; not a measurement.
{"formula": "Ti3Al2", "space_group": "R-3m", "property": "Bader charges", "method": {"name": "r²SCAN, with Bader's analysis of the density", "program": "our DFT code", "known_error": "In our tests on over 100 crystals, our DFT code's and VASP's mean charges of an element differed by 0.01 e in the median, and by about 0.3 e at most, in perchlorates, where our DFT code's match a calculation with all the electrons."}, "notes": ["Sites are numbered by element in the order of the structure's list, and are given only where an element's atoms differ by 0.05 e or more.", "A Bader charge is not an oxidation state: in a salt it's usually smaller, and in an alloy it also counts how the atoms share the space.", "Our own script averages the atoms' charges, and gives any maximum of the density on a bond between two like atoms of a non-metal or metalloid to those atoms.", "Electrons between the atoms, as in an electride, count as an atom's unless the density has a maximum there.", "The remaining notes are on the crystal's structure and ground state.", "r²SCAN can give a metal moments that are too large, or that the real one lacks, and can choose the wrong order."], "caution": "The crystal's structure or ground state is in some doubt; see the notes after the results.", "structure": {"cell": {"a": 4.481, "c": 14.232}, "sites": [["Ti", "3a", 0, 0, 0], ["Ti", "6c", 0, 0, 0.2007], ["Al", "6c", 0, 0, 0.4058]], "relaxed_in": "r²SCAN", "starting_structure": "a calculated one from the Alexandria database"}, "values": {"mean_charges_e": {"Ti": 0.7, "Al": -1.05}, "charges_of_unlike_sites_e": {"Ti1": 0.79, "Ti2": 0.66}, "mean_basin_volumes_Å3": {"Ti": 13.6, "Al": 20.8}}, "ground_state": {"method": "r²SCAN", "program": "our DFT code", "energy_above_hull_meV_per_atom": 32, "magnetic_order": "ferromagnetic"}, "notes_on_the_results": {"notes": ["The remaining notes are on the crystal's structure and ground state.", "Learned potentials relaxed some other structures of this formula and put them higher, and DFT didn't calculate them, so one may still be lower."]}, "run_times": {"this_property": ["Our DFT code, r²SCAN single point with Bader charges (5 atoms, 1,350 k-points, spin-polarised): 41 s on 4 vCPUs (AMD EPYC)."]}}